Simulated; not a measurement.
{"fragment": "Al(CH3)2", "formula": "AlC2H6", "covered_by": "F*, 10 in the cell, or 9.8 a nm²", "face": "IrAl(110)", "about": "Part of a network of reactions for the thermal atomic layer deposition of IrAl on itself. The slab was cut from the crystal at rev-vdW-DF2's lattice (a = 3.006 Å), and is 6.5 Å thick, with its lowest 50% of atoms held and Al and Ir outermost. In rev-vdW-DF2 it had the lowest surface energy, by only 1 to 3%, of 8 endings of 5 low-index faces that aren't polar, each in its smallest cell, at chemical potentials midway between those of the film's equilibria with its two neighbouring solids. In rev-vdW-DF2's tests of this slab with Cl, CO and an adatom, a finer k-mesh than the energies' moved an energy of adsorption by up to 0.04 eV (2.2%), a wider cell (where the site was the same) by 0.02 eV (1.0%), and more held layers by 0.08 eV (4.1%), where the percentages are of those energies' mean size.", "method": "Plane-wave PAW DFT in our DFT code. rev-vdW-DF2 made the structures and vibrations, from starts that learned potentials proposed, and r²SCAN+rVV10, optB88-vdW and RPBE are single points on those structures. optB88-vdW is close kin to rev-vdW-DF2, so their agreement shows little. RPBE has no dispersion, so it binds large fragments too weakly, to the slab and to each other. A star marks what is adsorbed. Energies are electronic, with no zero-point energy unless they say so. PET-MAD ran with D3 dispersion. The slab is Al32Ir32, with its lowest 32 atoms held, in a cell of 1.02 nm² by 25 Å, with a dipole correction. Its k-mesh is 2×2 shifted for structures and 3×3 for energies, which are extrapolated from a Gaussian smearing of 0.2 eV. Each energy had a search for lower electronic states. rev-vdW-DF2's also tested for a magnet, and the other methods have spin only where it found one. In a bond or a structure the slab's atoms are marked (s) and the layer's (l), and z is from the slab's highest atom under the layer alone. Atoms count as bonded within 1.22 times the sum of their covalent radii plus 0.1 Å, and hollows of different stacking aren't told apart. Wavenumbers are with the slab held still, so by the reduced mass the stretch of a bond to one of its atoms is too low, by up to about half where that atom is much the lighter. The layer is held still too, so the stretch of a heavy atom's bond to one of its light atoms can be several times too low. The layer's copies are spectators, and whatever the equation names is added to them. Every structure has that same count, which stay whole on the slab but are arranged anew, and its energy is taken against the layer alone, as its own search arranged it, which needn't be the lowest way. What is added can squeeze the spectators into the rest of a small cell, which can cost more than on a wide face at this coverage. Only a metal atom that is added, bare or in a complex, may bond to spectators, and not if one of its ligands is their like. Any other bond to one counts as another species, and so as another step. Whether such a layer would form, or last at a process's temperature, isn't tested here.", "the_layer_alone_in_rev-vdW-DF2": {"copies_by_their_bonds": {"F to 1 Al": 4, "F to 2 Al and 1 Ir": 2, "F to 1 Al and 1 Ir": 2, "F to 2 Al": 2}, "it_rebuilds_the_face": "It moves atoms of the slab by up to about 1.5 Å."}, "known_errors": ["Against 9 binding energies of H, O and small molecules on Ru, Rh and Ir, derived from measurements, the mean absolute error was 0.33 eV (29% of the mean size) in rev-vdW-DF2, 0.49 (43%) in r²SCAN+rVV10, 0.33 (29%) in optB88-vdW and 0.29 (25%) in RPBE. In rev-vdW-DF2, all of them were too strong. RPBE's error is mostly that of NH₃ and two alkanes, which it binds too weakly or not at all. In rev-vdW-DF2, 7 differences between them of over 0.2 eV (0.61 on average) were 25% off, and 100% had the right sign. So rev-vdW-DF2 missed our pass mark (0.2 eV and 25%, with differences under 50% off and 85% right in sign). Trends between faces are barely tested. No measured case had a halogen, a precursor or a large ligand, or was on Mo or a compound.", "In all 26 whole reactions that were checked against tabulated enthalpies (of metal halides, carbonyls and RuO₄), all four methods put the way from the gaseous precursor to the film too far uphill, by a mean 1.6 to 1.9 eV a molecule (47% to 57% of the mean size). Their spread doesn't show this error, and how it's shared among the steps is unknown.", "That check is of clean faces. Among spectators only two values were checked, water's binding among O on Ru and CO's barrier to burning among O on Rh (with 0.44 of a layer, against the measured 0.5), and the mean absolute error was 0.18 eV (20% of the mean size) in rev-vdW-DF2, 0.33 (37%) in r²SCAN+rVV10, 0.18 (21%) in optB88-vdW and 0.27 (30%) in RPBE. These are too few for a pass.", "A lower arrangement may exist. A fragment that is no step's reactant has seldom had such a start.", "Of 161 random states and tops on covered faces, a search twice as long from another seed found one lower by over 0.1 eV for 29 (18%), by 1.12 eV at most, and only a higher one for 25. It found one for 1 of the 2 that had none.", "In 14 random cases with no spin in the narrower cells, VASP's r²SCAN+rVV10 gave the saddles' heights over their two ends within 0.008 eV of this program's on average (1.0% of their mean size), and 0.04 eV at worst."], "search": "The learned potential PET-MAD relaxed 128 starts, and then 80 changes to the lowest. Some were set aside, as it broke up (13 starts); one of the slab's atoms left its site (1 start); a spectator rose out of contact with the slab (1 start). Another learned potential relaxed the lowest again. DFT relaxed 5 of the proposed structures.", "reaction": "Al(solid) + 2 CH4(g) → Al(CH3)2* + H2(g)", "its_energy_eV": {"covered": {"rev-vdW-DF2": -1.51, "r²SCAN+rVV10": -1.57, "optB88-vdW": -1.77, "RPBE": -0.96, "range": "0.81 eV, 56% of their mean size (0.26 eV without RPBE)", "signs": "agree"}, "clean": {"rev-vdW-DF2": -0.48, "r²SCAN+rVV10": -0.64, "optB88-vdW": -0.54, "RPBE": 0.26}}, "rise_from_the_clean_face_eV": {"rev-vdW-DF2": -1.03, "r²SCAN+rVV10": -0.93, "optB88-vdW": -1.23, "RPBE": -1.22, "range": "0.30 eV, 27% of their mean size (0.30 eV without RPBE)", "signs": "agree"}, "in_rev-vdW-DF2": {"bonded": "no bond to the slab; Al to a spectator's F (×2)", "bonded_on_the_clean_face": "Al to 2 Al and 2 Ir; C to 1 Ir", "bonds_to_the_slab_Å": "none, and the nearest contact is 3.35 Å", "own_bonds_Å": {"Al1–C2": 1.95, "C2–H3": 1.1, "C2–H4": 1.1, "C2–H5": 1.1, "Al1–C6": 1.94, "C6–H7": 1.1, "C6–H8": 1.1, "C6–H9": 1.1}, "bader_charge_e": 0.94, "bader_charges_e": {"Al1": 2.39, "C2": -0.72, "H3": 0.01, "H4": 0.0, "H5": -0.02, "C6": -0.74, "H7": 0.0, "H8": 0.02, "H9": -0.0}, "work_function_eV": {"the_layer_alone": 6.72, "with_it": 5.91}, "wavenumbers_cm-1": "36 75 97 108 132 152 171 291 306 564 586 612 690 704 714 1195 1203 1393 1396 1404 1405 2912 2938 2977 2999 3006 3013", "to_the_nearest_spectators_Å": ["Al1–F(l) 1.84", "Al1–F(l) 1.86", "H5–F(l) 2.66"], "structure_Å": "Al1 0.00 0.00 2.27; C2 0.99 1.68 2.41; H3 0.62 2.29 3.25; H4 2.07 1.53 2.56; H5 0.88 2.30 1.50; C6 -0.43 -1.30 3.64; H7 0.47 -1.67 4.15; H8 -0.94 -2.19 3.22; H9 -1.09 -0.88 4.42; F(l) 0.71 -0.89 0.83; F(l) -1.58 0.49 1.43; F(l) 3.03 2.74 -0.01"}, "notes": ["Al(CH3)2* is bound differently on the clean face (Al to 2 Al and 2 Ir; C to 1 Ir), so the two faces' values are of unlike states."], "doubts": ["Some of these results are doubtful; see the notes after them."], "notes_on_the_results": {"doubts": ["Al(CH3)2*, with the layer, moves an atom of the slab by about 1.46 Å, so it doesn't simply lie on the face as that was cut.", "In rev-vdW-DF2 4 of 5 starts of Al(CH3)2* didn't stay as they were. The lowest of those became Al(CH3)* + CH3*, 0.93 eV below the given state, which may be short-lived."]}, "run_times": ["a search for a fragment's layers with the learned potential PET-MAD (84 atoms): 1,885 s on 16 vCPUs (AMD EPYC).", "anneals by molecular dynamics, and relaxations with a learned potential, and not DFT (74 atoms): 93 s on one shared H100.", "relaxations with a learned potential, and not DFT, 2 runs (74 to 83 atoms): 2 s each on one shared H100.", "rev-vdW-DF2 relaxation of a slab in our DFT code, 10 runs (74 to 83 atoms): 43 to 441 s each on 16 vCPUs (AMD EPYC, Intel Xeon).", "rev-vdW-DF2 single point on a slab in our DFT code, with a search for lower electronic states, 4 runs (74 to 83 atoms): 24 to 481 s each on 16 vCPUs (AMD EPYC, Intel Xeon).", "a search for a fragment's poses with the learned potential PET-MAD (73 atoms): 284 s on 16 vCPUs (AMD EPYC).", "a search for a fragment's poses among spectators with the learned potential PET-MAD (83 atoms): 503 s on 16 vCPUs (AMD EPYC).", "r²SCAN+rVV10 single point on a slab in our DFT code, with a search for lower electronic states, 2 runs (74 to 83 atoms): 103 to 118 s each on 16 vCPUs (AMD EPYC).", "optB88-vdW single point on a slab in our DFT code, with a search for lower electronic states, 2 runs (74 to 83 atoms): 34 to 113 s each on 16 vCPUs (AMD EPYC, Intel Xeon).", "RPBE single point on a slab in our DFT code, with a search for lower electronic states, 2 runs (74 to 83 atoms): 73 to 125 s each on 16 vCPUs (Intel Xeon).", "rev-vdW-DF2 force constants of an adsorbate by finite differences in our DFT code, 2 runs (83 atoms): 331 to 496 s each on 16 vCPUs (AMD EPYC, Intel Xeon)."]}